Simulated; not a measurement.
{"formula": "Sr2CoWO6", "space_group": "P-1", "property": "band gap", "method": {"name": "HSE06, without phonons or spin–orbit coupling, but for the values that name the coupling", "program": "dft", "known_error": "In our tests on 44 magnetic insulators of 3d metals, HSE06 missed the measured gap, mostly an edge of absorption, by 0.7 eV on average, and was usually too wide."}, "notes": ["Whether the gap is direct is judged in the zone of the magnetic cell, which is twice as large as the crystal's primitive cell and folds its bands.", "Excitations within a partly filled d shell can absorb light far below this gap.", "That is with the moments along c, and is only an estimate, since a magnet's band edges may be other states in the two methods.", "The remaining notes are on the crystal's structure and ground state.", "The crystal's structure is within 0.1 Å of space group C2/m.", "r²SCAN+U can choose the wrong magnetic order, or give one to a crystal that really has none.", "With a U, an order of the d orbitals can distort a crystal far more than it really does."], "caution": "The crystal's structure or ground state is in some doubt; see the notes after the results.", "structure": {"cell": {"a": 5.596, "b": 5.601, "c": 5.608, "alpha": 119.5, "beta": 90.39, "gamma": 119.94}, "sites": [["Sr", "2i", 0.2516, 0.4984, 0.7462], ["Co", "1a", 0, 0, 0], ["W", "1f", 0.5, 0, 0.5], ["O", "2i", 0.2246, 0.9923, 0.7034], ["O", "2i", 0.2664, 0.9486, 0.2037], ["O", "2i", 0.2894, 0.5213, 0.288]], "relaxed_in": "r²SCAN+U (U = 2.3 eV on Co and 3 eV on W)", "starting_structure": "a calculated one from the Materials Project"}, "values": {"band_gap_eV": 3.19, "gap_type": "indirect", "least_direct_gap_eV": 3.41, "band_gap_with_spin_orbit_eV": 3.17, "sizes_of_the_largest_moments_within_atomic_spheres_μB": {"Co": 2.64}}, "measured": ["Measured on Sr2CoWO6 (P21/c): ordered moment 2.35 μB (powder, for Co, 4 K, neutron diffraction)."], "ground_state": {"method": "r²SCAN+U", "program": "dft", "energy_above_hull_meV_per_atom": 0, "band_gap_eV": 2.54, "band_gap_with_spin_orbit_eV": 2.52, "magnetic_order": "antiferromagnetic"}, "notes_on_the_results": {"notes": ["The gap with spin–orbit coupling is HSE06's, less the 0.02 eV that the coupling takes from the gap in r²SCAN+U on this structure.", "The remaining notes are on the crystal's structure and ground state.", "The crystal's relaxation began in space group I4/m with 10 atoms in the primitive cell, and didn't keep that symmetry."]}, "run_times": {"this_property": ["HSE06 single point (20 atoms, 32 k-points, spin-polarised): 5.4 min on 16 vCPUs (Intel Xeon)."]}}